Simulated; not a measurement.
{"formula": "Ca2ZnAsN", "space_group": "P2_1/m", "property": "band gap under pressure", "method": {"name": "r²SCAN, from cells of slightly less and more volume with the shape and atoms relaxed, at 0 K", "program": "dft", "known_error": "In our tests of r²SCAN on nine mostly stiff crystals without moments, the gap's dE/d ln V was on average 1.0 eV from the measured one and its dE/dP 7 meV per GPa, though a soft crystal's error per GPa can be many times that."}, "caution": "Some of these results are doubtful; see the notes after them.", "structure": {"cell": {"a": 6.676, "b": 3.842, "c": 7.996, "beta": 107.52}, "sites": [["Ca", "2e", 0.1767, 0.25, 0.3725], ["Ca", "2e", 0.191, 0.25, 0.9661], ["Zn", "2e", 0.5339, 0.25, 0.7497], ["As", "2e", 0.6931, 0.25, 0.3034], ["N", "2e", 0.8327, 0.25, 0.8286]], "relaxed_in": "r²SCAN", "starting_structure": "a calculated one from the Alexandria database"}, "values": {"gap_slope_with_pressure_meV_per_GPa": -13.7, "gap_slope_with_log_volume_eV": 0.87, "least_direct_gap_slope_with_log_volume_eV": -4.29, "hydrostatic_bulk_modulus_GPa": 63.4}, "ground_state": {"method": "r²SCAN", "program": "dft", "energy_above_hull_meV_per_atom": 0, "band_gap_eV": 1.02, "magnetic_order": "none"}, "notes_on_the_results": {"notes": ["With 2% less and more volume (steps of 0.02 in ln V), and the shape and atoms relaxed, the pressure changes by +1.32 and −1.22 GPa, which is a bulk modulus of 63.4 GPa. Each 1% of volume changes a by 0.31%, b by 0.24% and c by 0.49%, and the angles too.", "The r²SCAN gap changes by −18 meV when squeezed and by +17 meV when stretched, so dE/d ln V is 0.87 eV and dE/dP is −13.7 meV per GPa.", "The least direct gap changes by +86 meV when squeezed and by −86 meV when stretched, so its dE/d ln V is −4.29 eV and its dE/dP is 67.7 meV per GPa.", "A slope of under 1 eV in the volume is within the method's error, so even its sign is unsure.", "The remaining notes are on the crystal's structure and ground state.", "At its size, the gap in r²SCAN is typically 20 to 40% too narrow, by our tests, and can be under half the real one."]}, "run_times": {"this_property": ["r²SCAN relaxation in a fixed cell, 7 runs (10 atoms, 200 k-points): from 9 s (1 step) to 18 s (4 steps) on 16 vCPUs (AMD EPYC), summing to 97 s.", "r²SCAN single point with band energies, 3 runs (10 atoms, 50 k-points, bands at 57 k-points): 11 to 21 s each on 4 vCPUs (AMD EPYC), summing to 45 s.", "Together these used 29 vCPU-minutes."]}}